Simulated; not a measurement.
{"formula": "ErMgPd", "space_group": "P-62m", "property": "electric field gradients and quadrupole couplings", "method": {"name": "r²SCAN", "program": "our DFT code", "known_error": "In our tests on 74 crystals, 83 quadrupole couplings of various elements lay typically 10% from the measured ones, and within 25% four times in five, though small ones can be far off."}, "notes": ["The gradients are for atoms at rest. Vzz is the tensor's principal value of largest size. A coupling is the size of eQVzz/h, for the isotope's tabulated quadrupole moment Q (Stone, IAEA, INDC(NDS)-0833, 2021). A site's number counts its element's sites in the structure's order.", "In our tests on five metals of lanthanides with 4f in the core, each relaxed in both codes, our DFT code's and VASP's gradients at atoms other than the lanthanide and Pt differed by up to a quarter, and small ones and their asymmetries by more.", "Any hyperfine field from the 4f moments of Er is left out.", "The remaining notes are on the crystal's structure and ground state.", "Er is calculated as trivalent, with its 4f electrons held in the core, so their moment and levels are left out. Its PAW file is pslibrary's, regenerated with an added f projector that was set by agreement with VASP."], "caution": "Some of these results are doubtful; see the notes after them.", "structure": {"cell": {"a": 7.367, "c": 4.023}, "sites": [["Er", "3f", 0.4121, 0, 0], ["Mg", "3g", 0.755, 0, 0.5], ["Pd", "1a", 0, 0, 0], ["Pd", "2d", "1/3", "2/3", 0.5]], "relaxed_in": "r²SCAN", "starting_structure": "a calculated one from the Materials Project"}, "values": {"sites": {"Er": {"Vzz_1e21_V_per_m2": null}, "Mg": {"Vzz_1e21_V_per_m2": 0.49, "asymmetry": 0.46, "Vzz_axis": "at right angles to c", "isotope": "25Mg", "quadrupole_coupling_size_MHz": 2.36, "highest_NQR_line_MHz": 0.681}, "Pd1": {"Vzz_1e21_V_per_m2": 3.28, "asymmetry": 0.0, "isotope": "105Pd", "quadrupole_coupling_size_MHz": 52.3, "highest_NQR_line_MHz": 15.7}, "Pd2": {"Vzz_1e21_V_per_m2": 6.18, "asymmetry": 0.0, "isotope": "105Pd", "quadrupole_coupling_size_MHz": 98.7, "highest_NQR_line_MHz": 29.6}}}, "ground_state": {"method": "r²SCAN", "program": "our DFT code", "energy_above_hull_meV_per_atom": 0, "magnetic_order_without_4f_moments": "none"}, "notes_on_the_results": {"notes": ["In 10²¹ V/m², Vzz comes out as +4.28 (asymmetry 0.07) at Er. That isn't given as a value, since the 4f electrons are frozen as a round shell, which leaves out their own gradient.", "The gradient at Pd1 and Pd2 is what is left of large parts that cancel. In our repeats of gradients over 0.3 × 10²¹ V/m² that passed our other checks, our DFT code's and VASP's sizes differed by over a quarter at 3 of 36 sites of Pd and 12 of 55 of Pt.", "At Pd1 and Pd2, a coarser mesh of k-points may change the gradient by up to a quarter, or by 0.04 × 10²¹ V/m² where it is small."]}, "run_times": {"this_property": ["Our DFT code, r²SCAN single point with electric field gradients (9 atoms, 2,420 k-points): 22 s on 16 vCPUs (AMD EPYC).", "Our DFT code, r²SCAN single point with electric field gradients (9 atoms, 1,296 k-points): 48 s on 4 vCPUs (AMD EPYC).", "Together these used 9.1 vCPU-minutes."]}}